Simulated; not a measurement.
{"formula": "MnFe2O4", "space_group": "Fd-3m", "property": "each d shell's own U and V, and the gap and moments with them", "method": {"name": "linear response for U and V, starting from the crystal as relaxed in r²SCAN+U (U = 1.7 eV on Mn and 2.5 eV on Fe)", "program": "dft", "settings": {"element": "Fe"}, "run_in": "PBEsol+U+V", "as_run": ["The DFT code calculated U and V by linear response in PBEsol, in the ground state's magnetic order and with no atom moved, and repeated that until they were self-consistent."], "by_quantity": ["band gap, spin moment of Fe: PBEsol with its own U and V"], "in_general": "U, the repulsion within a d shell, and V, that with the ligands' p shells, come from their occupations' response to shifted levels, self-consistently in PBEsol, on the ground state's structure and magnetic order. A U belongs to its functional and orbitals, here the 2+ ions'. Gaps missed measured ones by 0.7 eV on average. A 3d oxide's valence top can be falsely O p, as in LiCoO₂. The DFT code calculates the states, their responses and each U and V. Our own scripts take means, gaps and orbitals' shares from its outputs, and the middle of any V that it gives only as a range.", "caveats": ["U and V are calculated, but the orbitals on which they act were chosen here partly for giving gaps nearer to some measured ones, perhaps including this crystal's.", "It is calculated as a normal spinel, with all the Mn on the tetrahedral sites. Real samples are partly inverted."]}, "notes": ["The DFT code calculated U and V by linear response in PBEsol, in the ground state's magnetic order and with no atom moved, and repeated that until they were self-consistent."], "structure": {"origin_choice": 2, "cell": {"a": 8.532}, "sites": [["Mn", "8a", 0.125, 0.125, 0.125], ["Fe", "16d", 0.5, 0.5, 0.5], ["O", "32e", 0.2613, 0.2613, 0.2613]], "relaxed_in": "r²SCAN+U (U = 1.7 eV on Mn and 2.5 eV on Fe)", "starting_structure": "a measured one from the Crystallography Open Database"}, "values": {"mean_U_by_linear_response_in_eV": 5.79, "mean_V_to_the_ligands_by_linear_response_in_eV": 0.88, "band_gap_by_PBEsol+U+V_in_eV": 1.96, "largest_moment_of_an_atom_by_PBEsol+U+V_in_μB": 3.99, "d_share_of_the_valence-band_top_by_PBEsol+U+V_in_%": 17}, "notes_on_the_results": {"notes": ["U: Fe 5.79 and Mn 7.29 eV. V: Fe–O 0.88 eV at 2.04 Å; Mn–O 1.20 eV at 2.01 Å.", "Raising the d levels of one Fe atom drives electrons out of its shell at 0.187 per eV with the potential held, and at 0.0928 once the other electrons have responded. U is roughly the difference of those two rates' reciprocals.", "Occupations of the natural d orbitals, out of 1: Fe, 5.76 electrons, majority 1.00 × 5 and minority 0.28 × 2, 0.07 × 3; Mn, 5.18 electrons, majority 0.99 × 5 and minority 0.06 × 3, 0.03 × 2.", "Band gap: U and V give 1.96 eV, the same U alone gives 1.87 eV, and plain PBEsol gives none.", "Moments within atomic spheres, with U and V, with the same U alone and with neither, in turn: Fe 3.95, 4.00 and 3.66; Mn 3.99, 4.03 and 3.47 μB.", "Within 0.3 eV of the k-mesh's band edges, the valence band is 83% O p, 12% Fe d and 5% Mn d, and the conduction band 97% Fe d. Here d is counted on the 2+ ions' orbitals. So large a U sinks the filled d levels too far: the top came out mostly O p even in oxides whose real top is a 3d shell's, such as LiCoO₂, so this can't show whether the real top is d or p.", "The valence band's top has the minority spin, by 0.14 eV, and the conduction band's bottom has the minority spin, by 1.42 eV."]}, "run_times": {"this_calculation": ["PBEsol+U+V self-consistent Hubbard parameters by DFPT with ground states and bands (14 atoms, 2×2×2 k-mesh, 4-point q-mesh, spin-polarised): 73 s on 16 vCPUs (Intel Xeon)."]}}